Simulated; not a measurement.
{"formula": "SrAg2GaGe", "space_group": "I4mm", "property": "electric field gradients and quadrupole couplings", "method": {"name": "r²SCAN", "program": "dft", "known_error": "In our tests on 74 crystals, 83 quadrupole couplings of various elements lay typically 10% from the measured ones, and within 25% four times in five, though small ones can be far off."}, "notes": ["The gradients are for atoms at rest. Vzz is the tensor's principal value of largest size. A coupling is the size of eQVzz/h, for the isotope's tabulated quadrupole moment Q (Stone, IAEA, INDC(NDS)-0833, 2021)."], "caution": "Some of these results are doubtful; see the notes after them.", "values": {"sites": {"Sr": {"Vzz_1e21_V_per_m2": 1.59, "asymmetry": 0.0, "isotope": "87Sr", "quadrupole_coupling_size_MHz": 11.8, "highest_NQR_line_MHz": 1.96}, "Ag": {"Vzz_1e21_V_per_m2": -3.8, "asymmetry": 0.07}, "Ga": {"Vzz_1e21_V_per_m2": -0.7, "asymmetry": 0.0, "Vzz_axis": "along c (towards a neighbouring Ge)", "isotope": "69Ga", "quadrupole_coupling_size_MHz": 2.91, "highest_NQR_line_MHz": 1.45}, "Ge": {"Vzz_1e21_V_per_m2": 5.28, "asymmetry": 0.0, "isotope": "73Ge", "quadrupole_coupling_size_MHz": 25.0, "highest_NQR_line_MHz": 4.17}}}, "structure": {"cell": {"a": 4.522, "c": 10.554}, "sites": [["Sr", "2a", 0, 0, 0], ["Ag", "4b", 0, 0.5, 0.247], ["Ga", "2a", 0, 0, 0.3795], ["Ge", "2a", 0, 0, 0.614]], "relaxed_in": "r²SCAN", "starting_structure": "a calculated one from the Open Quantum Materials Database"}, "ground_state": {"method": "r²SCAN", "program": "dft", "energy_above_hull_meV_per_atom": 30, "magnetic_order": "none"}, "notes_on_the_results": {"notes": ["By Löwdin's projections, Ga's p orbital along the axis of Vzz holds 0.76 electrons, and the two across it 0.85 each on average. These counts move charge from anions to cations, so they compare only between sites with like neighbours, and to about 0.03 electron. In our tests an imbalance of under 0.2 electron followed the gradient poorly.", "At Sr, Ag and Ge, a coarser mesh of k-points may change the gradient by up to a quarter, or by 0.04 × 10²¹ V/m² where it is small."]}, "run_times": {"this_property": ["r²SCAN single point with electric field gradients, 2 runs (5 atoms): 34 s (1,728 k-points) and 40 s (3,888 k-points) on 4 vCPUs (AMD EPYC).", "r²SCAN single point (5 atoms, 864 k-points): 25 s on 4 vCPUs (AMD EPYC).", "Together these used 6.6 vCPU-minutes."]}}